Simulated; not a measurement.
{"subject": "Segregation of N to the coincidence interface of Cu(111) with Al-terminated wurtzite AlN(0001)", "series": ["Guests at the coincidence interface of Cu(111) with Al-terminated wurtzite AlN(0001), in which the guest changes", "N at the interfaces of Cu (fcc), in which the other material or the faces that meet changes"], "method": "Plane-wave PAW r²SCAN, at a cutoff of 510 eV, with no spin–orbit coupling, zero-point energy or entropy. The periodic cell has 163 sites and one guest for every 0.72 nm² of the interface, 9.1 Å from its images. Its size is fixed, and its second interface, whose atoms are held, is 14.5 Å away across the Cu. The learned potential PET-MAD proposed forms at the interface from 68 starts. r²SCAN relaxed 7 of those forms, mostly the likeliest to be lowest. The perfect crystal, in a cell of 108 sites, was searched likewise. The starts had the guest both on sites and in holes, and an atom that it replaces goes to the perfect crystal. A guest beside a vacancy wasn't tried, and a large one may lie lower there. Nor was it tried on the sites of the AlN or inside that, where it may lie lower. Relaxations ran to 0.015 eV/Å, looser than the program's default, on 6 k-points with a Gaussian smearing of 0.25 eV. Each energy is a single point on 34 k-points, at a smearing of 0.15 eV, with a search for lower electronic states, extrapolated to no smearing. In those the program solves a few k-points and interpolates to the rest, which isn't its default, and the search's trials take a coarser mesh. The other cells' meshes are about as dense. The other methods are such single points on r²SCAN's lowest structures, scaled to their own volume of Cu: PBEsol (480 eV, lengths × 0.9964) and RPBE (480 eV, lengths × 1.0269). Neighbours are an element's atoms up to 1.25 times as far as its nearest. A segregation energy is a form's energy less that of the guest's lowest form in the perfect crystal, so a negative one means that the interface binds it. Whether the guest would dissolve or precipitate isn't tested.", "known_errors": "In our tests on 6 cases at interfaces, twice the area moved the lowest segregation energy by 0.04 eV on average (8% of the mean size, and at most 0.11 eV), and the change in the work of separation by 0.07 eV on average (8% of the mean size, and at most 0.18 eV). Harder searches on other potentials found a form over 0.05 eV lower, in the bulk or at the interface, in none of 20 random cases, and on the faces in 4 of 20. None of those tests had a compound wire or SiO2. ", "lab_check": "Too few measurements could be compared to pass or fail our segregation energies at interfaces. Against the only one, a loosely measured enthalpy at Al's interface with Al₂O₃, r²SCAN bound the guest too weakly, by 57% of the measured size.", "clean_interface": {"method": "r²SCAN", "surface_cells_of_wire_and_partner": [13, 9], "angle_between_their_shortest_lattice_vectors_deg": 13.9, "wire_strain_percent": 0, "partner_principal_strains_percent": [-2.2, -2.2], "wire_thickness_A": 14.5, "partner_thickness_A": 10.4, "wire_atoms_in_a_full_layer": 13, "wire_atoms_added_at_the_interface": 0, "wires_outer_layers": [{"atoms": 13, "spacing_from_the_partners_first_layer_A": 2.35}], "pairs_across_the_interface": {"Cu-Al": {"shortest_A": 2.49, "within_3.04_A": {"pairs_per_nm2": 26.4, "mean_A": 2.69}}, "Cu-N": {"shortest_A": 2.97}}, "work_of_separation_J_m2": 3.15, "work_of_parting_one_layer_within_the_wire_J_m2": 2.78, "found_by": "learned potentials' searches over translations and the number of the wire's atoms, with the lowest forms relaxed in r²SCAN. The orientation and termination were chosen, and the interface was kept sharp."}, "in_the_perfect_crystal": [{"form": "interstitial", "r²SCAN": {"nearest_site_of_the_clean_cell_A": 1.79, "guest_to_neighbours_A": {"Cu": [1.91, 1.91, 1.91, 1.91, 1.91, 1.91]}, "guest_Voronoi_volume_A3": 7.0, "largest_move_of_the_host_A": 0.13, "guest_Bader_charge_e": -1.26}}, {"form": "off its site, with one Cu site left empty 1.6 Å away", "r²SCAN": {"site_without_the_guest": {"neighbours": "12 Cu at a mean 2.53 Å", "Voronoi_volume_A3": 11.4}, "guest_off_that_site_A": 1.63, "guest_to_neighbours_A": {"Cu": [1.88, 1.89, 1.89, 1.89, 1.98]}, "guest_Voronoi_volume_A3": 9.6, "largest_move_of_the_host_A": 0.1, "guest_Bader_charge_e": -1.16, "above_the_lowest_eV": 0.8}}], "at_the_interface": [{"form": "interstitial, on the plane", "such_places_per_nm2": 4.17, "r²SCAN": {"nearest_site_of_the_clean_cell_A": 1.63, "guest_to_neighbours_A": {"Cu": [1.93, 1.97, 1.97], "Al": [2.02, 2.06, 2.17], "N": [2.63, 2.69, 2.72]}, "guest_Voronoi_volume_A3": 8.7, "largest_move_of_the_host_A": 0.33, "guest_Bader_charge_e": -1.8, "segregation_energy_eV": -1.82}}, {"form": "interstitial, on the plane", "such_places_per_nm2": 4.17, "r²SCAN": {"nearest_site_of_the_clean_cell_A": 1.65, "guest_to_neighbours_A": {"Cu": [1.92, 1.92, 2.03], "Al": [1.96, 2.11, 2.26], "N": [2.61, 2.69, 2.79]}, "guest_Voronoi_volume_A3": 8.7, "largest_move_of_the_host_A": 0.51, "guest_Bader_charge_e": -1.79, "segregation_energy_eV": -1.51}}, {"form": "interstitial, on the plane", "such_places_per_nm2": 4.17, "r²SCAN": {"nearest_site_of_the_clean_cell_A": 1.74, "guest_to_neighbours_A": {"Cu": [1.92, 1.93, 2.03], "Al": [1.99, 2.0, 2.3], "N": [2.58, 2.75, 2.75]}, "guest_Voronoi_volume_A3": 8.3, "largest_move_of_the_host_A": 0.21, "guest_Bader_charge_e": -1.87, "segregation_energy_eV": -1.31}}, {"form": "interstitial, on the plane", "such_places_per_nm2": 4.17, "r²SCAN": {"nearest_site_of_the_clean_cell_A": 1.33, "guest_to_neighbours_A": {"Cu": [1.88, 1.94, 2.0], "Al": [1.99, 1.99], "N": [2.54, 2.84, 2.85]}, "guest_Voronoi_volume_A3": 8.8, "largest_move_of_the_host_A": 0.68, "guest_Bader_charge_e": -1.76, "segregation_energy_eV": -1.3}}, {"form": "interstitial, 0.2 Å from the plane", "such_places_per_nm2": 4.17, "r²SCAN": {"nearest_site_of_the_clean_cell_A": 1.58, "guest_to_neighbours_A": {"Cu": [1.87, 1.91, 2.02], "Al": [1.95, 2.02], "N": [2.49, 2.98, 3.06]}, "guest_Voronoi_volume_A3": 8.8, "largest_move_of_the_host_A": 0.32, "guest_Bader_charge_e": -1.75, "segregation_energy_eV": -1.28}}, {"form": "interstitial, on the plane", "such_places_per_nm2": 4.17, "r²SCAN": {"nearest_site_of_the_clean_cell_A": 1.31, "guest_to_neighbours_A": {"Cu": [1.88, 1.95, 2.01], "Al": [1.93, 2.11], "N": [2.57, 2.74, 2.88]}, "guest_Voronoi_volume_A3": 8.8, "largest_move_of_the_host_A": 0.69, "guest_Bader_charge_e": -1.75, "segregation_energy_eV": -1.26}}], "lowest_form": {"segregation_energy_eV": {"r²SCAN": -1.82, "PBEsol": -1.69, "RPBE": -1.62}, "agreement": "The methods agree on the sign. In r²SCAN, PBEsol and RPBE the interface binds the guest. They span 0.20 eV, or 11% of the largest."}, "cohesion": {"method": "The cell is parted between its two materials by 13 Å of vacuum, with a dipole correction, and relaxed. The change in the work of separation is the guest's energy on the faces less that in its lowest form at the interface (Rice and Wang's measure), so a positive one strengthens it and a negative one embrittles it. This is ideal brittle parting, with no plasticity, and it matters only as far as the guest gathers there. r²SCAN relaxed 5 of the potential's forms on the faces. The two materials stay joined at the cell's second interface.", "lab_check": "This sort missed its lab check, of the sign of a guest's effect on adhesion. With the guest in the lowest form that counted on either face, r²SCAN (in some cases r²SCAN+rVV10) had the right sign in 12 of 13 cases where it lowers a measured adhesion, and in 6 of 11 where it raises one (3 of 11 before we found values on oxides' faces unsound, and stopped counting them). With the guest kept on the wire's face those were 9 of 13 and 9 of 11. Most of the measurements are loose, and a bare face can be far more reactive than a real one.", "doubts": ["Some of these results are doubtful; see the notes after them."], "with_the_guest_on_the_face_of_the_wire": {"form": "added, 1.0 Å beyond the outermost plane of the face of Cu", "r²SCAN": {"guest_to_neighbours_A": {"Cu": [1.82, 1.82, 1.82]}, "largest_move_of_the_host_A": 0.14, "guest_Bader_charge_e": -0.98, "change_in_work_function_eV": 0.26, "segregation_energy_eV": -0.66}, "change_in_work_of_separation_eV_per_guest": {"r²SCAN": 1.16, "PBEsol": 1.0, "RPBE": 0.93}, "at_this_coverage": {"r²SCAN": {"J_m2": 0.26, "percent_of_the_clean_work": 8.2}}, "agreement": "The methods agree on the sign. In r²SCAN, PBEsol and RPBE it raises the work of this parting, which isn't the easiest. They span 0.23 eV, or 20% of the largest."}, "with_the_guest_on_the_face_of_the_other_material": {"form": "added, 1.1 Å beyond the outermost plane of the face of AlN", "r²SCAN": {"guest_to_neighbours_A": {"Al": [1.86, 1.87, 1.88]}, "largest_move_of_the_host_A": 0.46, "guest_Bader_charge_e": -2.33, "change_in_work_function_eV": -0.24, "segregation_energy_eV": -3.92}, "change_in_work_of_separation_eV_per_guest": {"r²SCAN": -2.1, "PBEsol": -2.23, "RPBE": -2.33}, "at_this_coverage": {"r²SCAN": {"J_m2": -0.47, "percent_of_the_clean_work": -14.8}}, "agreement": "The methods agree on the sign. In r²SCAN, PBEsol and RPBE it lowers the work of separation of the interface. They span 0.23 eV, or 10% of the largest."}, "notes_on_the_results": {"doubts": ["In r²SCAN, PBEsol and RPBE, on the faces, the cell without the guest is magnetic, and the guest can change its moments.", "The clean Cu parts more easily within itself, so this isn't where the joint would break, and its own atoms may also gain by staying on the other face."]}}, "structure": {"about": "The lowest form at the interface, relaxed in r²SCAN, in Å, from the guest outwards. The interface is normal to z.", "cell": [[8.849, 2.19, 0.0], [-6.321, 6.569, 0.0], [0.0, 0.0, 24.834]], "atoms": "N 0.00 0.00 0.00; Cu -0.01 1.45 -1.27; Cu -1.27 -0.84 -1.26; Cu 1.30 -0.84 -1.23; Al -1.16 -1.01 1.32; Al 1.58 -0.34 1.29; Al -0.39 1.74 1.25; N 0.45 -1.63 2.01; N -1.72 0.65 1.97; N 1.30 1.38 1.95; Cu -2.57 1.39 -1.19; Cu 2.58 1.41 -1.17; Cu 0.01 -3.05 -1.17; Cu 0.01 -0.12 -3.30; Al 0.86 -3.28 1.28; Al -3.37 1.11 1.26; Al 2.54 2.57 1.25; N -2.49 -2.27 1.84; N 3.35 -0.82 1.84; Cu 1.28 3.57 -1.10; Cu -1.27 3.58 -1.08; Cu -3.78 -0.81 -1.15; Cu 3.81 -0.81 -1.07; N -0.83 3.51 1.83; Cu 1.28 2.08 -3.25; Cu -1.28 2.09 -3.25; Cu 2.52 -3.02 -1.08; Cu -2.52 -3.01 -1.13; Cu 2.55 -0.11 -3.22; Cu -2.53 -0.12 -3.25; Cu 1.28 -2.32 -3.23; Cu -1.26 -2.33 -3.23; Al 0.44 -1.57 3.87; Al -1.69 0.65 3.84; Al 1.28 1.38 3.83; N -1.26 -1.06 4.42; Al 3.79 -2.54 1.23; N 1.71 -0.33 4.43; N -0.41 1.87 4.43; Al 4.65 0.39 1.22; N -4.62 -0.11 1.89; Al -2.51 -2.27 3.77; N -3.78 2.81 1.90; Al 3.37 -0.81 3.77; Al -0.83 3.55 3.76; Cu -5.05 1.37 -1.08; Cu -3.80 2.07 -3.23; Cu 3.79 -2.31 -3.17; Cu 1.29 0.58 -5.30; Cu -1.26 0.58 -5.31; Cu 0.00 -1.62 -5.30; N 0.86 -3.27 4.45; N -3.37 1.13 4.44; N 2.55 2.59 4.43; Cu 0.01 2.76 -5.29; Al -4.62 -0.09 3.80; Cu 5.07 -0.12 -3.20; Cu -5.04 -0.11 -3.25; Al -3.78 2.83 3.81; Cu 2.54 -1.61 -5.28; Cu -2.52 -1.62 -5.30; N 3.81 -2.51 4.39; N 4.65 0.39 4.39; Cu -2.53 2.78 -5.28; Cu 2.54 2.77 -5.29; Al -1.26 -1.05 6.32; Cu -3.78 0.58 -5.30; Cu 3.82 0.57 -5.28; Al 1.71 -0.31 6.32; Al -0.41 1.88 6.32; Cu -1.26 -3.82 -5.27; N 0.44 -1.53 6.91; Al 6.77 -1.82 1.23; N -1.67 0.67 6.91; Al 0.86 -3.24 6.33; N 1.28 1.39 6.94; Al -3.36 1.15 6.32; Al 2.54 2.61 6.32; N -6.73 2.07 1.90; Cu -6.31 2.06 -3.23; Cu 6.33 -2.33 -3.19; Cu 0.02 1.27 -7.35; Cu 5.06 -1.62 -5.24; Cu 1.27 -0.92 -7.35; Cu -1.25 -0.92 -7.36; N -2.52 -2.26 6.91; N 3.39 -0.80 6.93; Al 3.81 -2.50 6.30; Cu -5.05 2.77 -5.29; Al 4.65 0.41 6.30; N -0.84 3.59 6.93; Cu -2.52 1.28 -7.35; Cu 2.55 1.27 -7.34; Cu 0.00 -3.11 -7.34; Al -6.73 2.10 3.81; Cu -1.25 3.46 -7.33; Cu 1.28 3.46 -7.34; N 6.75 -1.79 4.39; Cu 3.81 -0.92 -7.33; Cu -3.78 -0.92 -7.35; N -4.63 -0.07 6.94; Cu 2.53 -3.11 -7.34; N -3.77 2.86 6.94; Al 0.43 -1.51 8.81; Al -1.67 0.68 8.81; Cu -5.05 1.27 -7.34; Al 1.28 1.41 8.83; Al 6.75 -1.78 6.30; Cu 0.01 -0.22 -9.42; Al -2.52 -2.24 8.81; N -1.25 -1.02 9.34; Al 3.38 -0.78 8.83; N 1.70 -0.30 9.42; Al -0.83 3.60 8.83; N -0.41 1.90 9.41; Cu -1.25 1.97 -9.40; Cu 1.28 1.97 -9.40; Cu 2.53 -0.22 -9.39; Cu 6.33 -0.92 -7.33; Cu -2.51 -0.22 -9.42; Cu 1.27 -2.42 -9.40; Cu -1.25 -2.41 -9.41; N -6.74 2.11 6.94; Al -4.62 -0.05 8.83; N 0.85 -3.21 9.41; Al -3.78 2.87 8.83; N -3.35 1.17 9.42; N 2.54 2.63 9.50; Cu -3.78 1.96 -9.39; Cu 3.80 -2.41 -9.38; N 4.65 0.44 9.41; N 3.80 -2.48 9.52; Cu -5.05 -0.22 -9.40; Cu 5.07 -0.22 -9.40; Al -6.73 2.14 8.83; Cu -0.11 1.25 11.30; Cu -1.25 -1.02 11.30; Cu 1.34 -0.87 11.32; Cu -6.30 1.97 -9.40; Cu 1.25 0.51 -11.48; Cu -1.27 0.48 -11.50; Cu 6.34 -2.41 -9.39; Cu 0.02 -1.70 -11.50; Cu 2.55 1.21 11.32; Cu -2.68 1.15 11.32; N 6.75 -1.75 9.42; Cu 0.15 -3.15 11.30; Cu 0.02 2.69 -11.46; Cu 2.53 -1.70 -11.42; Cu 1.31 3.33 11.32; Cu -2.50 -1.73 -11.50; Cu -1.33 3.33 11.40; Cu -3.80 -1.17 11.30; Cu -2.53 2.64 -11.42; Cu 2.54 2.66 -11.46; Cu 3.79 0.47 -11.46; Cu 3.86 -1.07 11.40; Cu 2.56 -3.14 11.40; Cu -3.80 0.43 -11.48; Cu -1.21 -3.89 -11.48; Cu -5.09 1.15 11.32; Cu 5.10 -1.71 -11.42; Cu -5.03 2.65 -11.46; Cu 6.43 -1.15 11.32"}, "run_times": ["relaxations with the learned potential PET-MAD, which propose the guest's sites, 4 runs (108 to 163 atoms): 190 to 1,624 s each on 16 vCPUs (AMD EPYC, Intel Xeon).", "r²SCAN relaxation, 15 runs (108 to 164 atoms): 95 to 1,693 s each on 8 vCPUs (AMD EPYC, AMD EPYC 9755, Intel Xeon).", "r²SCAN single point, with a search for lower electronic states, in the DFT code (108 atoms): 36 s on one H200.", "r²SCAN single point, with a search for lower electronic states, in the DFT code, 9 runs (108 to 164 atoms): 411 to 1,933 s each on 16 vCPUs (AMD EPYC, AMD EPYC 9755, Intel Xeon).", "PBEsol stresses of the perfect crystal, for its lattice, in the DFT code (1 atoms): 4 s on 16 vCPUs (AMD EPYC).", "PBEsol single point, with a search for lower electronic states, in the DFT code, 2 runs (108 to 109 atoms): 22 to 26 s each on one H200.", "RPBE stresses of the perfect crystal, for its lattice, in the DFT code (1 atoms): 5 s on 16 vCPUs (AMD EPYC).", "RPBE single point, with a search for lower electronic states, in the DFT code (109 atoms): 30 s on one H200.", "RPBE single point, with a search for lower electronic states, in the DFT code, 4 runs (108 to 164 atoms): 30 to 86 s each on one H100.", "PBEsol single point, with a search for lower electronic states, in the DFT code, 2 runs (163 to 164 atoms): 742 to 1,280 s each on 16 vCPUs (AMD EPYC, AMD EPYC 9755).", "RPBE single point, with a search for lower electronic states, in the DFT code, 2 runs (163 to 164 atoms): 854 to 971 s each on 16 vCPUs (Intel Xeon).", "r²SCAN relaxation, 8 runs (163 to 164 atoms): 25 to 72 s each on one H100.", "r²SCAN single point, with a search for lower electronic states, in the DFT code, 4 runs (163 to 164 atoms): 97 to 116 s each on one H100.", "PBEsol single point, with a search for lower electronic states, in the DFT code, 3 runs (163 to 164 atoms): 55 to 91 s each on one H100."]}